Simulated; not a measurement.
{"formula": "Bi6Ti3MoO18", "space_group": "P1", "property": "relaxed structure and formation energy", "method": {"name": "r²SCAN", "program": "dft", "known_error": "On oxides and halides in our tests, it missed measured formation enthalpies by 0.07 eV per atom and volumes by 1% on average. Its competing phases and elements may have used any of our builds. Put on one zero, their energies agreed within 0.13 meV per atom in nine of ten, but about one magnetic run in fifty ended in another state."}, "notes": ["A learned potential took the relaxation's first steps, and DFT finished it. No distortion of lower symmetry was looked for, except any that an order of spins or orbitals brings, so the crystal may be unstable against one.", "The values with spin–orbit coupling rest on a further run, with no atom moved. All the others leave it out. In our tests on four compounds of Pb, formation energies lay 0.12 eV per atom below measured enthalpies on average without the coupling, and 0.03 below with it.", "The hull is built from a list of measured and predicted phases of these elements, in the same method. Most of those were relaxed by a learned potential and then loosely by DFT, which in a few left the potential's cell as it was.", "In our tests the cohesive energies of 22 transition metals missed by 0.4 eV per atom on average, and a compound carries its elements' errors in proportion.", "Without spin–orbit coupling, which lowers free atoms of Tl, Pb, Bi and Po, the cohesive energy is too high.", "A label such as Bi1 counts that element's sites, in the structure's order.", "Our list of phases has no other structure of this formula, so none was compared."], "structure": {"cell": {"a": 5.38, "b": 5.434, "c": 12.857, "alpha": 90.22, "beta": 101.76, "gamma": 89.95}, "sites": [["Bi", "1a", 0, 0, 0], ["Bi", "1a", 0.0545, 0.4996, 0.2022], ["Bi", "1a", 0.2609, 0.5013, 0.5866], ["Bi", "1a", 0.4579, 0.5191, -0.0007], ["Bi", "1a", 0.5963, 0.0157, 0.2058], ["Bi", "1a", 0.7419, 0.0021, 0.591], ["Ti", "1a", 0.1697, 0.9506, 0.4245], ["Ti", "1a", 0.3489, 0.9668, 0.775], ["Ti", "1a", 0.6781, 0.4482, 0.4249], ["Mo", "1a", 0.8446, 0.455, 0.7784], ["O", "1a", 0.0402, 0.697, 0.7415], ["O", "1a", 0.0539, 0.9522, 0.2866], ["O", "1a", 0.1076, 0.2085, 0.7429], ["O", "1a", 0.2596, 0.7307, 0.1021], ["O", "1a", 0.2782, 0.2347, 0.1023], ["O", "1a", 0.3381, 0.9033, 0.6142], ["O", "1a", 0.3534, 0.9151, 0.917], ["O", "1a", 0.3848, 0.6358, 0.4396], ["O", "1a", 0.4783, 0.1362, 0.4416], ["O", "1a", 0.5641, 0.6299, 0.7829], ["O", "1a", 0.6479, 0.1406, 0.7822], ["O", "1a", 0.6567, 0.4332, 0.2865], ["O", "1a", 0.6953, 0.4066, 0.6119], ["O", "1a", 0.7635, 0.7346, 0.1023], ["O", "1a", 0.7818, 0.2368, 0.1035], ["O", "1a", 0.9192, 0.709, 0.4693], ["O", "1a", 0.9738, 0.21, 0.4705], ["O", "1a", 0.9813, 0.438, 0.918]], "relaxed_in": "r²SCAN", "before_relaxation": {"source": "a guess, made by putting other elements into another crystal's structure, and relaxing or resizing it with learned potentials", "space_group": "P1", "cell": {"a": 5.374, "b": 5.438, "c": 12.897, "alpha": 90.29, "beta": 101.76, "gamma": 90.07}, "sites": [["Bi", "1a", 0, 0, 0], ["Bi", "1a", 0.0538, 0.4979, 0.2033], ["Bi", "1a", 0.2553, 0.5027, 0.5867], ["Bi", "1a", 0.4591, 0.5155, 0.0018], ["Bi", "1a", 0.5932, 0.0112, 0.2067], ["Bi", "1a", 0.7365, 0.0063, 0.5937], ["Ti", "1a", 0.1625, 0.9525, 0.4257], ["Ti", "1a", 0.3445, 0.9684, 0.7773], ["Ti", "1a", 0.6726, 0.4499, 0.4257], ["Mo", "1a", 0.8434, 0.4575, 0.7811], ["O", "1a", 0.0437, 0.6955, 0.7447], ["O", "1a", 0.0511, 0.9555, 0.2879], ["O", "1a", 0.1023, 0.2073, 0.7436], ["O", "1a", 0.2609, 0.73, 0.1039], ["O", "1a", 0.2743, 0.2344, 0.1042], ["O", "1a", 0.3347, 0.9023, 0.6178], ["O", "1a", 0.3477, 0.9198, 0.9192], ["O", "1a", 0.3834, 0.643, 0.442], ["O", "1a", 0.4682, 0.145, 0.446], ["O", "1a", 0.5682, 0.6355, 0.7881], ["O", "1a", 0.6448, 0.1431, 0.7856], ["O", "1a", 0.6495, 0.4367, 0.2881], ["O", "1a", 0.6932, 0.409, 0.6165], ["O", "1a", 0.764, 0.7351, 0.104], ["O", "1a", 0.7751, 0.2382, 0.1047], ["O", "1a", 0.916, 0.7099, 0.4707], ["O", "1a", 0.9643, 0.2103, 0.4715], ["O", "1a", 0.9827, 0.4353, 0.9205]]}}, "values": {"formation_energy_eV_per_atom": -2.11, "energy_above_hull_meV_per_atom": 5, "cohesive_energy_eV_per_atom": 5.13, "band_gap_eV": 2.42, "gap_is_direct": false, "least_direct_gap_eV": 2.46, "density_g_per_cm3": 8.04, "volume_Å3_per_atom": 13.14, "magnetic_order": "none", "formation_energy_with_spin_orbit_eV_per_atom": -2.006, "band_gap_with_spin_orbit_eV": 2.41, "least_direct_gap_with_spin_orbit_eV": 2.43, "dimensions_of_bonding": 3, "is_polar": true, "nearest_neighbours_Å": {"Ti–O": 1.76, "Mo–O": 1.79, "Bi–O": 2.17}, "neighbours": {"Bi1 and Bi5": "6 O at 2.17 to 2.60 Å", "Bi2": "6 O at 2.22 to 2.68 Å [2 more O at 3.17 to 3.22 Å]", "Bi3 and Bi6": "8 O at 2.23 to 2.82 Å [more O from 3.10 Å]", "Bi4": "7 O (6 at 2.18 to 2.60 and 1 at 3.02 Å) [1 more O at 3.23 Å]", "Ti1 and Ti3": "6 O (5 at 1.76 to 2.05 and 1 at 2.40 to 2.44 Å) [TiO₆ octahedron, uneven bonds, angles 74 to 104°]", "Ti2": "6 O (3 at 1.83 to 1.85 and 3 at 2.08 to 2.19 Å) [TiO₆ octahedron, uneven bonds, angles 79 to 102°]", "Mo": "6 O at 1.79 to 2.14 Å [MoO₆ octahedron, uneven bonds, angles 80 to 100°]", "O1 and O10": "1 Mo at 1.79 to 1.81 Å, 1 Ti at 2.16 to 2.19 Å (Mo–O–Ti 153°) and 2 Bi at 2.73 to 3.02 Å", "O2, O7 and O12": "1 Ti at 1.76 to 1.84 Å and 2 Bi at 2.41 to 2.68 Å", "O3": "1 Ti at 1.83 Å, 1 Mo at 2.06 Å (Ti–O–Mo 154°) and 2 Bi at 2.71 and 2.82 Å", "O4": "4 Bi (1 at 2.18, 2 at 2.25 and 1 at 2.54 Å)", "O5, O14 and O15": "4 Bi at 2.17 to 2.50 Å", "O6": "2 Ti at 2.08 and 2.44 Å and 2 Bi at 2.24 and 2.32 Å", "O8 and O9": "2 Ti at 1.92 to 2.05 Å and 1 Bi at 2.25 to 2.26 Å", "O11": "1 Ti at 1.85 Å, 1 Mo at 2.02 Å (Ti–O–Mo 152°) and 1 Bi at 2.71 Å", "O13": "1 Mo at 2.14 Å, 2 Bi at 2.23 and 2.35 Å and 1 Ti at 2.40 Å", "O16 and O17": "2 Ti at 1.92 to 2.05 Å (145 to 146° apart) and 2 Bi at 2.41 to 2.55 Å", "O18": "1 Mo at 1.80 Å and 2 Bi at 2.60 Å"}, "shortest_distances_of_other_pairs_Å": {"Bi–Ti": 3.19, "Bi–Mo": 3.4, "Bi–Bi": 3.59, "Ti–Mo": 3.76, "Ti–Ti": 3.78}, "lowest_mixture_of_other_formulas": [{"formula": "Bi4Ti3O12", "space_group": "Aea2", "share_of_atoms": 0.679, "formation_energy_eV_per_atom": -2.29, "structure_is_from": "the Materials Project"}, {"formula": "Bi2MoO6", "space_group": "Pca2_1", "share_of_atoms": 0.321, "formation_energy_eV_per_atom": -1.745, "structure_is_from": "the Materials Project"}], "energy_above_that_mixture_meV_per_atom": 5}, "notes_on_the_results": {"notes": ["Through its 6 to 8 O, each Bi shares faces with 0 to 2 Ti and 0 to 1 Mo, edges with 2 to 6 Bi, 0 to 4 Ti and 0 to 2 Mo, and corners with 2 to 3 Bi, 0 to 2 Ti and 0 to 2 Mo. Through its 6 O, Ti1 shares a face with 1 Bi, edges with 2 Bi, and corners with 3 Bi and 5 Ti (Ti–O–Ti 145 to 155°). Through its 6 O, Ti2 shares a face with 1 Bi, edges with 3 Bi, and corners with 2 Bi, 1 Ti (Ti–O–Ti 155°) and 4 Mo. Through its 6 O, Ti3 shares a face with 1 Bi, edges with 2 Bi, and corners with 3 Bi, 4 Ti (Ti–O–Ti 145 to 153°) and 1 Mo. Through its 6 O, Mo shares a face with 1 Bi, edges with 2 Bi, and corners with 4 Bi and 5 Ti.", "The formation energy is relative to rhombohedral Bi, ω-Ti (lower in r²SCAN than its usual form), bcc Mo and O₂ molecules.", "The relaxed crystal is itself among the listed phases, one built by analogy with a form of Bi₆Ti₃WO₁₈.", "No moments survive from a start with parallel spins.", "The band gap is indirect, from a point near k = (0.25, 0.07, −0.17) to Γ. The least direct gap lies at a point near k = (0.21, 0, −0.1). Here k is in the reciprocal axes of the conventional cell.", "Without spin–orbit coupling, a wide gap in r²SCAN of an oxide of Bi is typically within about 10% of the measured edge of absorption."]}, "run_times": {"relaxation_and_ground_state": ["The learned potential PET-MAD, first guess at the structure, which DFT may not use (28 atoms): 13 s on 4 vCPUs (Intel Xeon).", "r²SCAN single point, 2 runs (28 atoms): 24 s (30 k-points, spin-polarised) and 42 s (112 k-points) on 16 vCPUs (AMD EPYC).", "r²SCAN single point (28 atoms, 24 k-points): 50 s on 4 vCPUs (AMD EPYC).", "r²SCAN relaxation (28 atoms, 30 k-points, 10 steps): 35 s on 16 vCPUs (AMD EPYC).", "r²SCAN single point with band energies, 4 runs (28 atoms, 30 k-points): from 18 s (bands at 15 k-points) to 38 s (bands at 30 k-points) on 16 vCPUs, summing to 2.1 min.", "r²SCAN+SOC single point with band energies (28 atoms, 24 k-points, bands at 15 k-points): 56 s on 16 vCPUs (AMD EPYC).", "Together these used 80 vCPU-minutes."]}}